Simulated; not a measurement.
{"formula": "K5Pb3As3", "space_group": "Pnma", "property": "Bader charges", "method": {"name": "r²SCAN+rVV10, with Bader's analysis of the density", "program": "our DFT code", "known_error": "In our tests on over 100 crystals, our DFT code's and VASP's mean charges of an element differed by 0.01 e in the median, and by about 0.3 e at most, in perchlorates, where our DFT code's match a calculation with all the electrons."}, "notes": ["Sites are numbered by element in the order of the structure's list, and are given only where an element's atoms differ by 0.05 e or more.", "A Bader charge is not an oxidation state: in a salt it's usually smaller, and in an alloy it also counts how the atoms share the space.", "Our own script averages the atoms' charges, and gives any maximum of the density on a bond between two like atoms of a non-metal or metalloid to those atoms.", "The values leave out spin–orbit coupling.", "The remaining notes are on the crystal's structure and ground state.", "Without spin–orbit coupling, the gap in r²SCAN+rVV10 of a compound of Pb, Bi or Po can be far wider than the real one, as it is in PbTe and Bi₂Te₃.", "With spin–orbit coupling a gap in r²SCAN+rVV10 is usually too narrow, so it needn't be nearer the real one than the gap without."], "caution": "The crystal's structure or ground state is in some doubt; see the notes after the results.", "values": {"mean_charges_e": {"K": 0.76, "Pb": -0.03, "As": -1.23}, "charges_of_unlike_sites_e": {"K1": 0.74, "K2": 0.72, "K3": 0.79, "K4": 0.77, "Pb1": -0.11, "Pb2": 0.0}, "mean_basin_volumes_Å3": {"K": 24.1, "Pb": 39.9, "As": 46.6}}, "structure": {"cell": {"a": 19.435, "b": 12.049, "c": 6.548}, "sites": [["K", "4a", 0, 0, 0], ["K", "4c", 0.1025, 0.25, 0.0469], ["K", "4c", 0.3788, 0.25, 0.2382], ["K", "8d", 0.1784, 0.5465, 0.269], ["Pb", "4c", 0.1951, 0.25, 0.5593], ["Pb", "8d", 0.0447, 0.1169, 0.5186], ["As", "4c", 0.4562, 0.25, 0.741], ["As", "8d", 0.153, 0.0513, 0.7639]], "relaxed_in": "r²SCAN+rVV10", "starting_structure": "a calculated one from the Materials Project"}, "ground_state": {"method": "r²SCAN+rVV10", "program": "our DFT code", "energy_above_hull_meV_per_atom": 0, "magnetic_order": "none"}, "notes_on_the_results": {"notes": ["The remaining notes are on the crystal's structure and ground state.", "The ground state's band edges weren't searched for again with spin–orbit coupling, so its gap with that may be too wide."]}, "run_times": {"this_property": ["Our DFT code, r²SCAN+rVV10 single point with Bader charges (44 atoms, 30 k-points): 56 s on 16 vCPUs (AMD EPYC)."]}}